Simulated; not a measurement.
{"material": "amorphous Si₆₃La₂₄Ca₁₃ oxide", "family": "silicate glasses and oxynitrides", "design": {"base": "Si", "second": "Ca", "second_percent": 13, "third": "La", "third_percent": 24, "fourth": null, "fourth_percent": 0, "nitrogen": 0}, "nominal_atomic_percent": {"Ca": 4.73, "La": 8.73, "O": 63.64, "Si": 22.91}, "method": "One cell of this glass, which learned potentials quenched from the melt and DFT then relaxed. One cell's values scatter about the glass's. Springs kept the hot anions from pairing. So fast a quench leaves more disorder than a real glass has, and the composition may really crystallise or unmix. VASP then calculated the cells in r²SCAN+rVV10 at one k-point, without spin. A cell counts as relaxed if no force is over 0.15 eV/Å. A learned potential proposes how the ions follow a strain or a field, and directions in which it slides are pinned. That can leave one cell's modulus a fifth too high. The moduli are Voigt's averages, an upper bound. Neighbours are counted within 1.32 times the cation's usual distance to its three nearest anions, and their means are over the cations. The mean bond length averages each kind of bond's median. The formation energy is from the elements' crystals and molecules, whose runs had their own cutoff and k-meshes, with no correction. The electrons' responses are plain r²SCAN's. The spectrum is of independent electrons on a finer mesh, with the empty bands raised by HSE06's shift. Tauc's line is fitted where α is 30,000 to 200,000 per cm, and no gap is given where it ends well below the cells' lowest transitions. The index is at 633 nm, from ε∞ in a finite field, with that spectrum's dispersion.", "check_against_measurements": {"summary": "Against measurements on dense films and bulk glasses of oxides and oxynitrides, this method's mean error, and its root-mean-square error in a change, were: density 1% low and 5% (45 cases); Young's modulus 18% low and 21% (29 cases); index 1% high and 3% (34 cases); dielectric constant κ 3% low and 37% (76 cases); Tauc gap 13% low and 23% (31 cases, and 1 with no value). Over amorphous materials of all sorts, they were 1% high and 2% for 50 bond lengths, and 1% high and 13% for 53 coordination numbers. No formation energy or thermal conductivity was compared.", "properties": {"density": {"bar": "met", "least_change_taken_as_resolved": "12%"}, "Young's modulus": {"bar": "missed, with an error in a change of 21% (23% among films), against a bar of 11% and 64% for predicting no change", "least_change_taken_as_resolved": "26%"}, "refractive index": {"bar": "missed, with an error in a change of 4.1% among films, against a bar of 3.5% and 19% for predicting no change", "least_change_taken_as_resolved": "7%"}, "dielectric constant κ": {"bar": "missed, with an error in a change of 37% (45% among films), against a bar of 15% and 90% for predicting no change", "least_change_taken_as_resolved": "57%"}, "Tauc gap": {"bar": "missed, with an error in a change of 23%, against a bar of 9% and 39% for predicting no change", "least_change_taken_as_resolved": "26%"}, "mean bond length": {"bar": "missed, with an error in a change of 2.7% among films, against a bar of 2% and 22% for predicting no change", "least_change_taken_as_resolved": "4%"}, "mean coordination number": {"bar": "missed, with an error in a change of 13% (15% among films), against a bar of 10% and 69% for predicting no change", "least_change_taken_as_resolved": "17%"}}}, "atoms_in_the_cell": {"Ca": 5, "La": 8, "O": 61, "Si": 22}, "density_g_per_cm3": 3.434, "youngs_modulus_gpa": 59.409, "mean_coordination": 4.886, "mean_bond_length_angstrom": 2.04, "formation_energy_ev_per_atom": -3.223, "static_dielectric_constant": 8.39, "refractive_index": 1.658, "tauc_gap_ev": 6.35, "bulk_modulus_gpa": 57.599, "shear_modulus_gpa": 22.366, "electronic_dielectric_constant": 2.708, "hse06_gap_between_levels_at_gamma_ev": 5.276, "failures": [], "structure_from_the_learned_potential": {"cubic_cell_side_angstrom": 11.199, "positions_angstrom": {"Ca": [[1.507, 10.891, 7.485], [6.434, 5.954, 3.531], [0.4, 0.607, 1.606], [8.049, 6.72, 9.098], [8.02, 1.522, 5.115]], "La": [[11.191, 2.779, 6.17], [6.592, 2.831, 8.739], [4.532, 3.388, 1.746], [3.247, 9.034, 2.94], [1.341, 2.589, 10.09], [8.878, 3.329, 1.148], [10.525, 7.891, 6.366], [6.262, 8.762, 0.326]], "O": [[2.338, 4.651, 2.875], [6.036, 9.416, 7.993], [0.24, 5.349, 1.339], [4.136, 3.849, 8.204], [2.885, 4.233, 0.083], [11.124, 4.205, 3.682], [5.564, 3.982, 10.614], [1.479, 7.173, 2.709], [6.249, 6.751, 10.666], [5.272, 10.386, 3.448], [5.121, 1.086, 0.42], [3.524, 10.309, 7.771], [9.525, 1.327, 6.798], [9.44, 9.586, 1.907], [6.824, 2.304, 1.957], [10.329, 1.709, 11.011], [7.571, 1.875, 10.749], [8.592, 4.916, 2.975], [9.233, 3.469, 5.116], [7.928, 10.624, 6.661], [8.939, 0.133, 9.083], [0.817, 2.806, 1.563], [9.858, 6.12, 5.044], [7.86, 10.495, 3.766], [10.436, 9.994, 7.331], [6.627, 3.015, 6.307], [3.978, 2.523, 5.904], [2.111, 6.371, 4.995], [2.195, 4.214, 6.44], [5.69, 1.324, 4.656], [1.23, 5.33, 9.745], [5.543, 0.904, 8.27], [3.788, 6.115, 9.519], [9.43, 1.021, 2.529], [2.232, 6.864, 0.321], [1.335, 10.444, 3.061], [2.164, 2.069, 7.852], [1.218, 9.39, 5.476], [10.572, 10.317, 10.954], [5.319, 3.989, 4.107], [0.307, 0.73, 9.049], [11.001, 7.907, 0.699], [3.245, 10.897, 4.726], [1.201, 6.381, 7.369], [7.355, 10.985, 1.209], [3.918, 6.136, 6.957], [6.139, 5.194, 1.554], [4.002, 9.879, 1.054], [8.181, 8.031, 7.164], [3.778, 1.439, 2.832], [6.213, 5.445, 8.25], [6.446, 8.908, 5.352], [0.926, 0.848, 5.319], [4.823, 10.319, 10.042], [8.556, 8.467, 10.836], [2.587, 0.691, 11.03], [6.557, 8.296, 2.748], [10.233, 6.591, 8.544], [4.027, 6.743, 3.223], [8.035, 4.854, 10.76], [11.06, 4.018, 8.161]], "Si": [[2.64, 5.618, 10.532], [4.927, 10.618, 8.384], [9.83, 9.011, 0.418], [9.285, 11.091, 7.485], [5.437, 2.876, 5.256], [9.599, 4.768, 4.218], [7.137, 9.189, 6.831], [6.574, 9.47, 3.842], [0.866, 6.846, 1.212], [6.711, 1.261, 0.736], [2.581, 6.148, 3.471], [4.436, 0.548, 3.952], [10.253, 0.441, 9.997], [0.221, 5.543, 8.477], [0.838, 4.169, 2.345], [8.584, 10.892, 2.346], [3.165, 3.064, 7.15], [6.474, 5.205, 11.167], [4.642, 5.454, 8.287], [1.539, 10.735, 4.649], [3.982, 11.14, 0.017], [2.424, 5.821, 6.46]]}}, "structure_relaxed_by_dft": {"cubic_cell_side_angstrom": 11.2, "positions_angstrom": {"Ca": [[1.515, 10.893, 7.485], [6.471, 5.947, 3.513], [0.478, 0.615, 1.604], [8.041, 6.735, 9.076], [8.022, 1.534, 5.09]], "La": [[11.19, 2.789, 6.144], [6.623, 2.845, 8.755], [4.545, 3.385, 1.726], [3.283, 9.019, 3.014], [1.33, 2.59, 10.08], [8.886, 3.322, 1.136], [10.519, 7.901, 6.373], [6.248, 8.767, 0.304]], "O": [[2.36, 4.642, 2.843], [6.044, 9.438, 8.038], [0.248, 5.363, 1.328], [4.115, 3.846, 8.209], [2.876, 4.22, 0.079], [11.163, 4.26, 3.698], [5.559, 3.979, 10.601], [1.503, 7.171, 2.695], [6.255, 6.744, 10.674], [5.257, 10.427, 3.44], [5.133, 1.05, 0.476], [3.555, 10.366, 7.706], [9.505, 1.371, 6.817], [9.396, 9.479, 1.957], [6.866, 2.268, 1.997], [10.336, 1.758, 10.973], [7.57, 1.846, 10.767], [8.633, 4.945, 2.944], [9.243, 3.448, 5.051], [7.906, 10.659, 6.666], [8.95, 0.129, 9.083], [0.762, 2.821, 1.564], [9.845, 6.11, 5.082], [7.854, 10.504, 3.782], [10.427, 10.03, 7.281], [6.638, 3.022, 6.309], [4.0, 2.502, 5.925], [2.14, 6.358, 4.966], [2.198, 4.191, 6.41], [5.693, 1.348, 4.642], [1.231, 5.311, 9.723], [5.568, 0.919, 8.326], [3.788, 6.111, 9.516], [9.488, 0.957, 2.492], [2.239, 6.861, 0.297], [1.35, 10.418, 3.063], [2.139, 2.059, 7.844], [1.25, 9.37, 5.484], [10.503, 10.355, 11.04], [5.311, 4.011, 4.113], [0.344, 0.65, 9.103], [11.02, 7.919, 0.67], [3.237, 10.927, 4.733], [1.177, 6.339, 7.333], [7.373, 10.951, 1.221], [3.903, 6.129, 6.954], [6.184, 5.151, 1.547], [3.966, 9.867, 1.092], [8.161, 8.055, 7.149], [3.746, 1.484, 2.848], [6.21, 5.444, 8.243], [6.391, 8.969, 5.37], [0.888, 0.829, 5.308], [4.751, 10.327, 10.055], [8.549, 8.449, 10.831], [2.577, 0.732, 11.106], [6.517, 8.322, 2.755], [10.229, 6.595, 8.543], [4.055, 6.731, 3.192], [8.04, 4.828, 10.72], [11.033, 4.003, 8.154]], "Si": [[2.636, 5.606, 10.52], [4.927, 10.642, 8.406], [9.811, 8.99, 0.442], [9.273, 11.121, 7.477], [5.442, 2.895, 5.259], [9.615, 4.783, 4.207], [7.116, 9.222, 6.84], [6.547, 9.501, 3.848], [0.879, 6.86, 1.198], [6.727, 1.231, 0.77], [2.607, 6.137, 3.442], [4.419, 0.583, 3.955], [10.249, 0.44, 10.019], [0.205, 5.531, 8.467], [0.841, 4.187, 2.339], [8.607, 10.843, 2.356], [3.159, 3.05, 7.15], [6.489, 5.193, 11.155], [4.635, 5.448, 8.282], [1.535, 10.723, 4.652], [3.959, 11.14, 0.069], [2.418, 5.801, 6.434]]}}, "run_times": ["melt and quench on the learned potential PET-MAD-S 1.6 (with VASP's single points, to correct its pressure), 6 runs (96 to 102 atoms): 5,583 to 9,112 s each on 4 vCPUs (AMD EPYC).", "r²SCAN+rVV10 relaxation in VASP, 6 runs (96 to 102 atoms): 412 to 2,163 s each on 16 vCPUs (AMD EPYC, Intel Xeon).", "r²SCAN response to a field in VASP, 4 runs (96 to 102 atoms): 1,036 to 2,824 s each on 16 vCPUs (AMD EPYC, Intel Xeon).", "r²SCAN response to a field in VASP (again, by damped steps, as the Born charges had missed their sum rule) (99 atoms): 1,205 s on 16 vCPUs (Intel Xeon).", "r²SCAN+rVV10 force constants in VASP, 4 runs (96 to 102 atoms): 919 to 1,194 s each on 16 vCPUs (AMD EPYC, Intel Xeon).", "r²SCAN+rVV10 elastic constants in VASP, 6 runs (96 to 102 atoms): 614 to 2,864 s each on 16 vCPUs (AMD EPYC, Intel Xeon).", "HSE06 levels in VASP, 4 runs (96 to 102 atoms): 157 to 289 s each on 16 vCPUs (AMD EPYC, Intel Xeon).", "r²SCAN optical spectrum in VASP, 4 runs (96 to 102 atoms): 946 to 1,802 s each on 16 vCPUs (AMD EPYC)."]}